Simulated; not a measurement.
{"formula": "RbKOs2O8", "space_group": "I-4m2", "property": "magnetic ordering temperature, exchange couplings and magnons", "method": {"name": "r²SCAN fit to collinear orders' energies, with a classical Monte Carlo", "program": "The DFT code and UppASD 6.0.2", "known_error": "On insulators in our tests, it came within a quarter of the measured ordering temperature for 8 of 17, and was mostly too high."}, "notes": ["These values belong to the calculated collinear order, which may well not be the real one, and another order would have others.", "The couplings are from the energies of collinear orders, with the relaxed crystal held. 15 runs were made, in cells of up to 24 atoms. The k-meshes have 36 to 72 points.", "The Curie–Weiss temperature is much rougher than an ordering temperature, and can have the wrong sign where couplings compete.", "A coupling's neighbours are the number of such pairs that an atom of its first site has, on average.", "With the same couplings, quantum spins S would have mean-field and Curie–Weiss temperatures (S + 1)/S times as large as these classical ones.", "An element's sites are numbered as they come in the structure.", "The values leave out spin–orbit coupling.", "The remaining notes are on the crystal's structure and ground state.", "The magnetic orders were compared without spin–orbit coupling, which is strong on Os, and can change which is lowest.", "r²SCAN can choose the wrong magnetic order, or give one to a crystal that really has none."], "caution": "The crystal's structure or ground state is in some doubt; see the notes after the results.", "values": {"curie_temperature_K": 13, "mean_field_temperature_K": 25, "curie_weiss_temperature_K": 25, "model_keeps_the_order": true, "magnon_bandwidth_meV": 32, "spin_wave_stiffness_meV_Å2": 23, "exchange_stiffness_pJ_per_m": 0.08, "mean_spins_with_what_they_induce_μB": {"Os1": 1.0, "Os2": 1.0}, "chief_couplings": [{"pair": "Os1–Os2", "distance_Å": 4.47, "neighbours": 4, "J_meV": 1.97}, {"pair": "Os1–Os2", "distance_Å": 6.84, "neighbours": 4, "J_meV": 0.05}, {"pair": "Os1–Os1", "distance_Å": 6.83, "neighbours": 8, "J_meV": 0.01}, {"pair": "Os1–Os1", "distance_Å": 8.16, "neighbours": 4, "J_meV": -0.02}, {"pair": "Os2–Os2", "distance_Å": 6.83, "neighbours": 8, "J_meV": -0.4}, {"pair": "Os2–Os2", "distance_Å": 7.32, "neighbours": 2, "J_meV": -0.04}, {"pair": "Os2–Os2", "distance_Å": 8.16, "neighbours": 4, "J_meV": -0.07}]}, "structure": {"cell": {"a": 8.16, "c": 7.317}, "sites": [["Rb", "2a", 0, 0, 0], ["K", "2c", 0, 0.5, 0.25], ["Os", "2b", 0, 0, 0.5], ["Os", "2d", 0, 0.5, 0.75], ["O", "8i", 0.18, 0, 0.628], ["O", "8i", 0.3317, 0, 0.1041]], "relaxed_in": "r²SCAN", "starting_structure": "a calculated one from the Alexandria database"}, "ground_state": {"method": "r²SCAN", "program": "dft", "energy_above_hull_meV_per_atom": 43, "magnetic_order": "ferromagnetic"}, "notes_on_the_results": {"notes": ["They are fitted to E = −Σ J e·e over pairs of unit vectors, so a positive J favours parallel spins. There are 8 couplings, out to 8.2 Å, which take in those of longer bonds. Of the couplings, 1 is too small to tell from none, and taken as none. The fit misses the energies by 0.01 meV per spin, where those energies span 8.1 meV per spin.", "All of one atom's couplings add up to: Os1 +8.08, Os2 +4.58 meV.", "In the model this order is stable against every small turn, so no spiral, canting or other order lies lower.", "The magnons are from linear spin-wave theory without anisotropy. Their stiffness is the geometric mean of three principal values that run from 9.9 to 36 meV Å².", "The remaining notes are on the crystal's structure and ground state.", "Without a U, the gap in r²SCAN of a compound with moments on an open d shell can be several times too narrow."]}, "run_times": {"this_property": ["r²SCAN single point, 10 runs (24 atoms, spin-polarised): from 12 s (36 k-points) to 36 s (48 k-points) on 16 vCPUs (Intel Xeon), summing to 3.7 min.", "r²SCAN single point, 5 runs (spin-polarised): from 22 s (12 atoms, 72 k-points) to 63 s (24 atoms, 36 k-points) on 4 vCPUs (Intel Xeon), summing to 3.7 min.", "UppASD, classical Heisenberg Monte Carlo temperature scan with the model's ground state and spin waves (2 spins and 21 couplings per cell, supercells of some thousands of spins): 23 s on 16 vCPUs (AMD EPYC).", "Together these used 80 vCPU-minutes."]}}